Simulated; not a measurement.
{"formula": "C11H15N3O3", "space_group": "P2_1", "property": "refractive index and optical absorption", "method": {"name": "r²SCAN+rVV10 by independent particles, moved to HSE06's gap, without excitons, local fields, phonons or spin–orbit coupling", "program": "dft", "known_error": "In our tests on three crystals of molecules or rare-gas atoms the refractive index was 6 to 9% too high, partly because their relaxed cells are denser than the measured ones."}, "notes": ["Local fields, which are strong in a molecule or a molecular ion, would lower the index most along its bonds, and can halve the birefringence, though they hardly changed a carbonate's.", "The onsets rest on HSE06's gap, which is too narrow in such crystals, and leave out excitons, which lower a real edge and so take back much of that error, or reverse it. In our two tests, that gap lay 0.3 and 0.4 eV above the measured edge of absorption.", "Coordinates of k are in the reciprocal axes of the conventional cell.", "The remaining notes are on the crystal's structure and ground state.", "In a crystal of molecules, the gap in r²SCAN+rVV10 was typically 35 to 45% narrower than by G₀W₀ in our tests."], "values": {"refractive_index_at_long_wavelengths": 1.86, "electronic_permittivity": 3.5, "refractive_index_at_589_nm": 2.04, "refractive_index_at_589_nm_by_polarisation": {"along b": 1.66, "at 25° from c": 1.82, "at 40° from a": 2.64}, "birefringence_at_long_wavelengths": 0.54, "birefringence_at_589_nm": 0.976, "abbe_number": 3.3, "onset_of_direct_absorption_at_1_per_μm_eV": 2.81, "onset_above_band_gap_eV": 0.02, "onset_of_direct_absorption_at_10_per_μm_eV": 2.82, "direct_absorption_at_589_nm_per_μm": 0, "efficiency_of_an_ideal_solar_cell_0.5_μm_thick_by_direct_absorption_percent": 6.1}, "structure": {"cell": {"a": 7.731, "b": 7.178, "c": 10.262, "beta": 104.8}, "sites": [["C", "2a", 0.0056, -0.0066, 0.0122], ["C", "2a", 0.0258, 0.0634, 0.1427], ["C", "2a", 0.1133, 0.7462, 0.6921], ["C", "2a", 0.1218, 0.6423, 0.8211], ["C", "2a", 0.156, 0.5, 0.0817], ["C", "2a", 0.1897, 0.7608, 0.4784], ["C", "2a", 0.2358, 0.4667, 0.6056], ["C", "2a", 0.2853, 0.6457, 0.9148], ["C", "2a", 0.3086, 0.5733, 0.047], ["C", "2a", 0.377, 0.1606, 0.8969], ["C", "2a", 0.4889, 0.5153, 0.2749], ["H", "2a", 0.1207, 0.9353, 0.9855], ["H", "2a", 0.1192, 0.6866, 0.3873], ["H", "2a", 0.1632, 0.4498, 0.1823], ["H", "2a", 0.1346, 0.8995, 0.4803], ["H", "2a", 0.1852, 0.3903, 0.6796], ["H", "2a", 0.1866, 0.4002, 0.5076], ["H", "2a", 0.2556, 0.1173, 0.8236], ["H", "2a", 0.3313, 0.7734, 0.4798], ["H", "2a", 0.3822, 0.4635, 0.6352], ["H", "2a", 0.3661, 0.1177, 0.9965], ["H", "2a", 0.3975, 0.7071, 0.8854], ["H", "2a", 0.3899, 0.3123, 0.8952], ["H", "2a", 0.3715, 0.0291, 0.6704], ["H", "2a", 0.4075, 0.6035, 0.3226], ["H", "2a", 0.4479, 0.3704, 0.2815], ["O", "2a", 0.0684, 0.912, 0.6864], ["O", "2a", 0.2214, 0.1379, 0.3447], ["O", "2a", 0.324, 0.9857, 0.1973], ["N", "2a", 0.1715, 0.6582, 0.5959], ["N", "2a", 0.1989, 0.0613, 0.2333], ["N", "2a", 0.4708, 0.5711, 0.1357]], "relaxed_in": "r²SCAN+rVV10", "starting_structure": "a measured one from the Crystallography Open Database"}, "ground_state": {"method": "r²SCAN+rVV10", "program": "dft", "energy_above_hull_meV_per_atom": 278, "magnetic_order": "none"}, "notes_on_the_results": {"notes": ["Every transition is moved up by 0.68 eV, which makes the least direct gap 2.81 eV, as in HSE06. The band gap in HSE06 is 2.79 eV, and without phonons nothing is absorbed between the two.", "The transition across r²SCAN+rVV10's least direct gap, at a point near k = (0.14, 0.02, −0.31), is allowed: its Kane energy 2|p|²/m is 1.09 eV, as a mean over polarisations.", "The polarisations' onsets lie close together: their spread, from where one reaches 1 per μm to where all do, is 0.08 eV.", "Up to 10 eV, the mean ε₂, smoothed by 0.1 eV, has 8 peaks, of which the lowest in energy and the most prominent are 9.3 at 2.9 eV, 2.9 at 5.4 eV, 4.1 at 6.3 eV and 1.9 at 7.3 eV.", "The mean indices, the absorption, its onsets and the efficiency are from n and k averaged over the three principal polarisations, whose permittivities are the eigenvalues of the complex tensor. The electronic permittivity is the mean of those eigenvalues in the static limit, and so needn't be the mean index squared.", "Sunlight (AM1.5G) offers 3.1 mA/cm² above the band gap of 2.79 eV, of which a film 500 nm thick on a mirror, with no reflection at its front, absorbs 2.7. With only the radiative loss of a perfect absorber with that gap, a film's efficiency would be 6.1%.", "At photon energies where a polarisation has a negative ε₁ and an ε₂ under 0.05, it reflects light and hardly absorbs it, so its k counts as zero in the absorption, the onsets and the efficiency. That holds for a uniform film, and for these smeared lines, which have no far tails. Lines with tails could absorb much of that light, and so could a film of very fine grains, unless all three ε₁ are negative. Counting that k would raise the efficiency from 6.1 to 6.8%.", "The remaining notes are on the crystal's structure and ground state.", "Its volume ends 6% smaller than in the measured structure from which it began. The calculation leaves out thermal and zero-point expansion."]}, "run_times": {"this_property": ["HSE06 single point with band energies (64 atoms, 18 k-points, bands at 9 k-points): 84 s on 16 vCPUs (Intel Xeon).", "r²SCAN+rVV10 single point with independent-particle optics (64 atoms, 36 k-points, 18-point k-mesh for the optics, 234 bands, k·p interpolation between the k-points): 37 s on 16 vCPUs (AMD EPYC).", "r²SCAN+rVV10 single point with independent-particle optics (64 atoms, 36 k-points, 1 k-point for the optics, 81 empty bands): 24 s on 16 vCPUs (AMD EPYC).", "Together these used 39 vCPU-minutes."]}}